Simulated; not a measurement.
{"formula": "NiCo16FeS16", "space_group": "P4/mmm", "property": "relaxed structure and formation energy", "method": {"name": "r²SCAN", "program": "dft", "known_error": "On magnetic metals in our tests, it missed measured formation enthalpies by 0.08 eV per atom and volumes by 2% on average. Its competing phases and elements may have used any of our builds. Put on one zero, their energies agreed within 0.13 meV per atom in nine of ten, but about one magnetic run in fifty ended in another state."}, "notes": ["A learned potential took the relaxation's first steps, and DFT finished it. No distortion of lower symmetry was looked for, except any that an order of spins or orbitals brings, so the crystal may be unstable against one.", "The hull is built from a list of measured and predicted phases of these elements, in the same method. Most of those were relaxed by a learned potential and then loosely by DFT, which in a few left the potential's cell as it was.", "In our tests the cohesive energies of 22 transition metals missed by 0.4 eV per atom on average, and a compound carries its elements' errors in proportion.", "The states at the Fermi level are averaged over about 0.1 eV.", "A label such as Co1 counts that element's sites, in the structure's order.", "Our list of phases has no other structure of this formula, so none was compared.", "The relaxed crystal is itself among the listed phases, one from the Materials Project."], "caution": "Some of these results are doubtful; see the notes after them.", "values": {"formation_energy_eV_per_atom": -0.421, "energy_above_hull_meV_per_atom": 72, "cohesive_energy_eV_per_atom": 4.31, "band_gap_eV": 0.0, "states_at_fermi_level_per_eV_per_atom": 0.3, "unenhanced_sommerfeld_coefficient_mJ_per_K2_per_mol_of_atoms": 0.7, "density_g_per_cm3": 5.63, "volume_Å3_per_atom": 13.62, "magnetic_order": "antiferromagnetic", "kind_of_order_is_decided_in_this_method": false, "net_moment_μB_per_formula_unit": 0.0, "dimensions_of_bonding": 3, "is_polar": false, "nearest_neighbours_Å": {"Co–S": 2.08, "Fe–S": 2.3, "Ni–S": 2.36}, "neighbours": {"Ni": "6 S (4 at 2.36 and 2 at 2.37 Å) [NiS₆ octahedron]", "Co1 and Co2": "4 S at 2.08 to 2.19 Å and 3 Co at 2.44 to 2.48 Å [CoS₄ tetrahedron]", "Fe": "6 S at 2.30 Å [FeS₆ octahedron]", "S1 and S4": "4 Co at 2.16 to 2.17 Å and 1 Ni at 2.36 to 2.37 Å", "S2 and S5": "4 Co at 2.19 Å and 1 Fe at 2.30 Å", "S3": "4 Co (2 at 2.08 and 2 at 2.09 Å)"}, "lowest_mixture_of_other_formulas": [{"formula": "CoS", "space_group": "F-43m", "share_of_atoms": 0.892, "formation_energy_eV_per_atom": -0.51, "structure_is_from": "our own calculations"}, {"formula": "FeCo", "space_group": "Pm-3m", "share_of_atoms": 0.049, "formation_energy_eV_per_atom": -0.219, "structure_is_from": "the Materials Project"}, {"formula": "Ni3S2", "space_group": "R32", "share_of_atoms": 0.049, "formation_energy_eV_per_atom": -0.432, "structure_is_from": "the Materials Project"}, {"formula": "FeS", "space_group": "P4/nmm", "share_of_atoms": 0.01, "formation_energy_eV_per_atom": -0.55, "structure_is_from": "the Materials Project"}], "energy_above_that_mixture_meV_per_atom": 72}, "structure": {"cell": {"a": 6.89, "c": 9.754}, "sites": [["Ni", "1a", 0, 0, 0], ["Co", "8s", 0.2519, 0, 0.3748], ["Co", "8t", 0.2471, 0.5, 0.1274], ["Fe", "1d", 0.5, 0.5, 0.5], ["S", "2g", 0, 0, 0.2427], ["S", "2h", 0.5, 0.5, 0.2639], ["S", "4i", 0, 0.5, 0.2525], ["S", "4j", 0.2423, 0.2423, 0], ["S", "4k", 0.2637, 0.2637, 0.5]], "relaxed_in": "r²SCAN", "before_relaxation": {"source": "a calculated one from the Materials Project", "space_group": "P4/mmm", "cell": {"a": 6.964, "c": 9.844}, "sites": [["Ni", "1a", 0, 0, 0], ["Co", "8s", 0.2517, 0, 0.3748], ["Co", "8t", 0.2469, 0.5, 0.1274], ["Fe", "1d", 0.5, 0.5, 0.5], ["S", "2g", 0, 0, 0.2426], ["S", "2h", 0.5, 0.5, 0.2639], ["S", "4i", 0, 0.5, 0.2523], ["S", "4j", 0.2427, 0.2427, 0], ["S", "4k", 0.2631, 0.2631, 0.5]]}}, "notes_on_the_results": {"notes": ["Through its 6 S, Ni shares corners with 24 Co. Through its 4 S, Co1 shares edges with 3 Co, and corners with 1 Ni, 6 Co (Co–S–Co 104 to 110°) and 2 Fe. Through its 4 S, Co2 shares edges with 3 Co, and corners with 2 Ni, 6 Co (Co–S–Co 105 to 109°) and 1 Fe. Through its 6 S, Fe shares corners with 24 Co.", "The formation energy is relative to ferromagnetic fcc Ni, ferromagnetic fcc Co (lower in r²SCAN than its usual form), ferromagnetic bcc Fe and orthorhombic S₈.", "The magnetic order is undecided, since the lowest states are too close to rank with confidence. DFT often gives a metal weak moments that the real one lacks, so this one's may not be real."]}, "run_times": {"relaxation_and_ground_state": ["The learned potential PET-OMat, first guess at the structure, which DFT may not use (34 atoms): 10 s on 4 vCPUs (Intel Xeon).", "r²SCAN single point, 2 runs (34 atoms, 36 k-points, spin-polarised): 53 s to 1.9 min each on 4 vCPUs (Intel Xeon).", "r²SCAN single point, 61 runs: from 10 s (34 atoms, 100 k-points, light settings) to 7.4 min (34 atoms, 96 k-points, spin-polarised, light settings) on 16 vCPUs, summing to 2.2 h.", "r²SCAN relaxation, 4 runs: from 29 s (34 atoms, 96 k-points, 5 steps) to 4.2 min (68 atoms, 75 k-points, spin-polarised, 5 steps) on 16 vCPUs (Intel Xeon), summing to 9.6 min.", "r²SCAN single point (34 atoms, 96 k-points, spin-polarised, light settings): 2.6 min on 16 vCPUs (Intel Xeon).", "r²SCAN single point with band energies (34 atoms, 245 k-points, bands at 78 k-points, spin-polarised): 2.3 min on 16 vCPUs (Intel Xeon).", "Together these used 40 vCPU-hours."]}}